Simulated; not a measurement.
{"formula": "NaAg3O2", "space_group": "Ibam", "property": "refractive index and optical absorption", "method": {"name": "r²SCAN by independent particles, moved to HSE06's gap, without excitons, local fields, phonons or spin–orbit coupling", "program": "dft", "known_error": "In our tests on 54 crystals with direct gaps over 1.2 eV, it missed the refractive index measured below the gap by 3% on average, while Abbe numbers were about a quarter too high, and absorption near the edge was often only half the measured."}, "notes": ["The onsets share the error of HSE06's gap. In our tests on 80 compounds of Cu or Ag, HSE06 missed the measured gap by 0.35 eV on average, and was usually too narrow.", "The remaining notes are on the crystal's structure and ground state.", "r²SCAN puts Cu's and Ag's filled d levels too high, so such a compound's gap is typically 0.8 to 1.5 eV too narrow, and can close."], "caution": "Some of these results are doubtful; see the notes after them.", "values": {"refractive_index_at_long_wavelengths": 2.37, "electronic_permittivity": 5.61, "refractive_index_at_589_nm": 2.56, "refractive_index_at_589_nm_by_polarisation": {"along a": 2.48, "along b": 2.55, "along c": 2.65}, "birefringence_at_long_wavelengths": 0.096, "birefringence_at_589_nm": 0.168, "abbe_number": null, "onset_of_direct_absorption_at_1_per_μm_eV": 2.28, "onset_above_band_gap_eV": 0.5, "onset_of_direct_absorption_at_10_per_μm_eV": 3.65, "direct_absorption_at_589_nm_per_μm": 0.68, "efficiency_of_an_ideal_solar_cell_0.5_μm_thick_by_direct_absorption_percent": 15.9}, "structure": {"cell": {"a": 6.115, "b": 10.451, "c": 5.953}, "sites": [["Na", "4a", 0, 0, 0.25], ["Ag", "4d", 0.5, 0, 0], ["Ag", "8e", 0.25, 0.25, 0.25], ["O", "8j", 0.2107, 0.1103, 0]], "relaxed_in": "r²SCAN", "starting_structure": "a measured one from the Crystallography Open Database"}, "ground_state": {"method": "r²SCAN", "program": "dft", "energy_above_hull_meV_per_atom": 0, "magnetic_order": "none"}, "notes_on_the_results": {"notes": ["Every transition is moved up by 0.84 eV, which makes the least direct gap 1.78 eV, as in HSE06. That is also its band gap.", "The transition across r²SCAN's least direct gap, at Γ, is forbidden or nearly so: its Kane energy 2|p|²/m is under 0.01 eV. The first transition at that point whose mean Kane energy is 1 eV or more lies 1.68 eV higher.", "Direct absorption that is under 1 per μm, but can still matter in a thick piece, begins at the least direct gap of 1.78 eV.", "Some polarisation reaches 1 per μm at 1.99 eV, and at 2.74 eV all of them do, a spread of 0.75 eV. By axis, it is first reached at 2.74 eV along a, 2.44 eV along b and 1.99 eV along c.", "Up to 9 eV, the mean ε₂, smoothed, has a peak of 11 at 4.7 eV.", "Light of 589 nm lies above the direct gap, so the index there is the real part of a complex one, which we haven't tested and which can change fast with the wavelength. The mean index rises by 0.1461 from 656 to 486 nm, for an Abbe number of 10.7, which doesn't count, since the crystal absorbs at or near those wavelengths.", "Sunlight (AM1.5G) offers 20.3 mA/cm² above the band gap of 1.78 eV, of which a film 500 nm thick on a mirror, with no reflection at its front, absorbs 11.8. With only the radiative loss of a perfect absorber with that gap, a film's efficiency would be 15.9%."]}, "run_times": {"this_property": ["HSE06 single point with band energies (12 atoms, 75 k-points, bands at 2 k-points): 22 s on 16 vCPUs (AMD EPYC).", "r²SCAN single point with independent-particle optics, 2 runs (12 atoms, 180 k-points): 22 s (1 k-point for the optics, 17 empty bands) and 5.1 min (40 empty bands) on 4 vCPUs (AMD EPYC).", "Together these used 28 vCPU-minutes."]}}